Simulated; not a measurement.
{"formula": "Ba2GeAs2", "space_group": "P2_1/c", "property": "Seebeck coefficient against doping and temperature", "of": {"carriers": "holes"}, "method": {"name": "Boltzmann equation at a constant relaxation time, on HSE06's bands with spin–orbit coupling, as our own script fitted them to its levels and r²SCAN's", "program": "The DFT code and BoltzTraP2 26.3.1", "known_error": "In our tests on 16 doped crystals with gaps under 1 eV in r²SCAN, it missed 66 measured coefficients by 20 μV/K in the median, and nine in ten by under 70. Our checks add no k-points between the lines that a note describes, so a value can occasionally be off by several times what they show, above all where many bands cross near an edge, as in a supercell."}, "notes": ["Each mass is that of one parabolic band with as many holes and the same conductivity or Seebeck coefficient. Those are of the holes alone, and count the undoped crystal's own among them.", "The values without an axis are for grains of all orientations side by side. In so low a symmetry the axes are the conductivity's principal ones, which are found anew at each doping and temperature.", "While one sign of carrier conducts, the coefficient depends on how the relaxation time changes with energy, and not on its length. The second set of values has scattering in proportion to the density of states, which in doped crystals missed measurements by more, nearly always falling short, and sometimes had the wrong sign.", "Doping only moves the Fermi level in the static crystal's bands, which is crude at 10²¹ per cm³. Phonon drag and polarons are left out, and whether the crystal can be so doped or so heated isn't calculated."], "caution": "Some of these results are doubtful; see the notes after them.", "values": {"net_doping_per_cm3": [1e+18, 1e+19, 1e+20, 1e+21], "seebeck_coefficient_microvolt_per_K": {"300 K": [474, 282, 127, 56], "600 K": [599, 404, 222, 89], "900 K": [185, 458, 278, 109]}, "seebeck_coefficient_with_scattering_by_density_of_states_microvolt_per_K": {"300 K": [401, 209, 59, 3], "600 K": [506, 310, 129, 22], "900 K": [198, 368, 187, 45]}, "seebeck_coefficient_by_axis_microvolt_per_K": {"best conducting": {"300 K": [480, 287, 126, 63], "600 K": [595, 399, 217, 100], "900 K": [118, 468, 283, 122]}, "second": {"300 K": [495, 303, 148, 48], "600 K": [626, 431, 244, 77], "900 K": [507, 465, 283, 94]}, "third": {"300 K": [433, 239, 83, 44], "600 K": [547, 353, 177, 63], "900 K": [-212, 392, 237, 79]}}, "conductivity_over_relaxation_time_1e18_per_ohm_m_s": {"300 K": [0.033, 0.32, 2.8, 18], "600 K": [0.025, 0.25, 2.3, 16], "900 K": [0.039, 0.2, 1.9, 14]}, "conductivity_over_relaxation_time_by_axis_1e18_per_ohm_m_s": {"best conducting": {"300 K": [0.051, 0.5, 4.5, 30], "600 K": [0.04, 0.39, 3.6, 27], "900 K": [0.057, 0.31, 3.0, 24]}, "second": {"300 K": [0.027, 0.27, 2.7, 19], "600 K": [0.026, 0.26, 2.5, 18], "900 K": [0.038, 0.23, 2.2, 15]}, "third": {"300 K": [0.02, 0.19, 1.2, 5.0], "600 K": [0.011, 0.1, 0.83, 4.1], "900 K": [0.021, 0.068, 0.59, 3.4]}}, "undoped_seebeck_coefficient_microvolt_per_K": {"600 K": -290, "900 K": -239}, "undoped_seebeck_coefficient_with_scattering_by_density_of_states_microvolt_per_K": {"600 K": null, "900 K": -178}, "undoped_seebeck_coefficient_by_axis_microvolt_per_K": {"best conducting": {"600 K": -512, "900 K": -340}, "second": {"600 K": -614, "900 K": -517}, "third": {"600 K": 657, "900 K": 444}}, "undoped_conductivity_over_relaxation_time_1e18_per_ohm_m_s": {"600 K": 0.0012, "900 K": 0.039}, "undoped_conductivity_over_relaxation_time_by_axis_1e18_per_ohm_m_s": {"best conducting": {"600 K": 0.0019, "900 K": 0.065}, "second": {"600 K": 0.00089, "900 K": 0.03}, "third": {"600 K": 0.00075, "900 K": 0.022}}, "undoped_carriers_of_each_sign_per_cm3": {"600 K": 1.7e+16, "900 K": 6.4e+17}, "fermi_level_below_the_valence_band_top_eV": {"300 K": [-0.08, -0.01, 0.08, 0.25], "600 K": [-0.22, -0.1, 0.03, 0.23], "900 K": [-0.38, -0.22, -0.04, 0.2]}, "conductivity_mass_in_electron_masses": {"300 K": [0.87, 0.88, 1.0, 1.6], "600 K": [1.1, 1.1, 1.2, 1.7], "900 K": [1.4, 1.4, 1.5, 2.0]}, "seebeck_mass_in_electron_masses": {"300 K": [0.86, 0.88, 1.0, 1.9], "600 K": [1.1, 1.2, 1.2, 1.6], "900 K": [1.3, 1.3, 1.3, 1.3]}, "highest_power_factor_over_relaxation_time_1e10_W_per_m_K2_s": {"300 K": 5.6, "600 K": 15, "900 K": 20}, "doping_at_that_power_factor_per_cm3": {"300 K": 1e+21, "600 K": 5e+20, "900 K": 4e+20}, "seebeck_coefficient_at_that_power_factor_microvolt_per_K": {"300 K": 56, "600 K": 126, "900 K": 166}, "with_a_coefficient_of_at_least_100_microvolt_per_K": {"highest_power_factor_over_relaxation_time_1e10_W_per_m_K2_s": {"300 K": 4.7}, "doping_at_that_power_factor_per_cm3": {"300 K": 2e+20}, "seebeck_coefficient_at_that_power_factor_microvolt_per_K": {"300 K": 101}}, "gap_of_these_bands_eV": 0.91}, "structure": {"cell": {"a": 8.743, "b": 9.69, "c": 7.662, "beta": 106.04}, "sites": [["Ba", "4e", 0.0034, 0.1418, 0.2577], ["Ba", "4e", 0.4824, 0.6625, 0.1022], ["Ge", "4e", 0.3604, 0.0318, 0.9756], ["As", "4e", 0.2363, 0.6003, 0.6637], ["As", "4e", 0.2436, 0.099, 0.6671]], "relaxed_in": "r²SCAN+rVV10", "starting_structure": "a calculated one from the Materials Project"}, "ground_state": {"method": "r²SCAN+rVV10", "program": "dft", "energy_above_hull_meV_per_atom": 0, "magnetic_order": "none"}, "notes_on_the_results": {"notes": ["The bands are r²SCAN's, corrected by a fit to HSE06's own levels at 34 k-points. Near the edges the fit misses a point that is left out of it by about 2 meV, on average.", "The bands have a gap of 0.91 eV, against a gap of 0.68 eV in r²SCAN with spin–orbit coupling. HSE06 was made self-consistent on a thin k-mesh, which can widen a narrow gap by about 0.05 eV.", "Within 0.3 eV of their top, the valence bands have maxima at Γ (one valley) and at the zone-boundary point k = (0, 0.5, 0) (one valley, 0.14 eV lower). Here k is in the reciprocal axes of the conventional cell. Valleys with a barrier of under 15 meV between them count as one. Where two bands cross, the interpolation can make the crossing look like a valley.", "The sums count the calculated bands' states within 1.2 eV of the band edges, with BoltzTraP2's limit on the Fermi function's argument (fd._FD_XMAX) set to 60. For the second set, our script finds the mean squared velocity at each energy in bins of 0.005 meV, on up to eight randomly shifted k-meshes.", "BoltzTraP2 interpolated the bands from 1,093 k-points that symmetry leaves distinct, and misses further points near the edges by about 1 meV. The crystal's lattice planes lie up to 9.7 Å apart, so each k-point near a band edge was put on a line of 12 across the zone, at right angles to those planes. As a check, the sums were repeated with lines of half as many, and with a Fourier series that is smoother from one line to the next, each time with other random shifts. That changes the given tables of Seebeck coefficients and conductivities by 5% or less, with a coefficient's size taken as at least 86 μV/K and at most 500. Any that it changes by over 5%, or doesn't give, is null, as is an axis's coefficient wherever its conductivity is. So is any mass or power factor that rests on one, or itself changes by over 10%, or whose best doping isn't settled.", "The undoped crystal's own electrons and holes change the coefficient by 10 μV/K or more up to 10¹⁹ per cm³ at 900 K, and the second set's often at heavier doping and lower temperature too. Those values hang on the gap, and on giving electrons and holes the same relaxation time.", "The undoped values hang on the gap, and the coefficient above all on the assumption that electrons and holes have the same relaxation time. At 600 K they hold only for a perfect crystal, since a real one's defects can outnumber so few carriers. At 300 K so few carriers cross the gap that they aren't given.", "The highest power factor is sought among the dopings of 10¹⁷ to 10²¹ per cm³ that give the coefficient the carriers' own sign, and leave the Fermi level within 0.5 eV of the gap. At 300 K it is still rising at one of those limits. At 300 K its coefficient is under 100 μV/K in size, so the carriers' own conduction of heat would leave a poor thermoelectric.", "The remaining notes are on the crystal's structure and ground state.", "At its size, the gap in r²SCAN+rVV10 is typically 20 to 40% too narrow, by our tests, and can be under half the real one."]}, "run_times": {"this_property": ["r²SCAN single point (20 atoms, 16 k-points): 16 s on 4 vCPUs (AMD EPYC).", "r²SCAN single point (20 atoms, 72 k-points): 14 s on 16 vCPUs (AMD EPYC).", "r²SCAN single point with band energies, 3 runs (20 atoms, 40 k-points): from 13 s (bands at 29 k-points) to 34 s (bands at 99 k-points) on 16 vCPUs (AMD EPYC), summing to 62 s.", "r²SCAN+SOC single point with band energies, 13 runs (20 atoms, 36 k-points): from 30 s (bands at 4 k-points) to 2.1 min (bands at 61 k-points) on 16 vCPUs (AMD EPYC), summing to 15 min.", "Gaussian-process model of a hybrid's correction to the bands, 3 runs: 2 s each on 4 vCPUs (AMD EPYC), summing to 6 s.", "HSE06+SOC single point with band energies, 5 runs (20 atoms, 6 k-points, bands at 6 k-points, light settings): 2.1 to 2.8 min each on 32 vCPUs (AMD EPYC), summing to 12 min.", "r²SCAN+SOC single point with band energies, 11 runs (20 atoms, 36 k-points): from 84 s to 6.7 min (both of those: bands at 61 k-points) on 16 vCPUs (Intel Xeon), summing to 36 min.", "BoltzTraP2, band interpolation and Boltzmann transport, 3 runs (20 atoms, 14 bands): from 31 s to 71 s (both of those: 1,093 irreducible k-points) on 4 vCPUs, summing to 2.6 min.", "BoltzTraP2, band interpolation and search for valleys (20 atoms, 14 bands, 419 irreducible k-points): 17 s on 4 vCPUs (Intel Xeon).", "Together these used 21 vCPU-hours."]}}